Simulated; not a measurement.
{"formula": "SrB2S4", "space_group": "Cccm", "property": "electric field gradients and quadrupole couplings", "method": {"name": "r²SCAN", "program": "dft", "known_error": "In our tests on 74 crystals, 83 quadrupole couplings of various elements lay typically 10% from the measured ones, and within 25% four times in five, though small ones can be far off."}, "notes": ["The gradients are for atoms at rest. Vzz is the tensor's principal value of largest size. A coupling is the size of eQVzz/h, for the isotope's tabulated quadrupole moment Q (Stone, IAEA, INDC(NDS)-0833, 2021). A site's number counts its element's sites in the structure's order.", "The remaining notes are on the crystal's structure and ground state.", "The gap in r²SCAN is typically 20 to 30% too narrow, by our tests."], "structure": {"cell": {"a": 5.201, "b": 10.26, "c": 10.288}, "sites": [["Sr", "4a", 0, 0, 0.25], ["B", "8l", 0.0002, 0.2534, 0], ["S", "8k", 0.25, 0.25, 0.1395], ["S", "8l", 0.2457, 0.8897, 0]], "relaxed_in": "r²SCAN", "starting_structure": "a calculated one from the Alexandria database"}, "values": {"sites": {"Sr": {"Vzz_1e21_V_per_m2": 4.42, "asymmetry": 0.06, "isotope": "87Sr", "quadrupole_coupling_size_MHz": 32.6, "highest_NQR_line_MHz": 5.44}, "B": {"Vzz_1e21_V_per_m2": -0.108, "asymmetry": 0.15, "Vzz_axis": "along a", "isotope": "11B", "quadrupole_coupling_size_MHz": 0.106, "highest_NQR_line_MHz": 0.053}, "S1": {"Vzz_1e21_V_per_m2": -11.2, "asymmetry": 0.77, "isotope": "33S", "quadrupole_coupling_size_MHz": 18.8, "highest_NQR_line_MHz": 10.3}, "S2": {"Vzz_1e21_V_per_m2": -11.2, "asymmetry": 0.78, "isotope": "33S", "quadrupole_coupling_size_MHz": 18.8, "highest_NQR_line_MHz": 10.3}}}, "ground_state": {"method": "r²SCAN", "program": "dft", "energy_above_hull_meV_per_atom": 0, "magnetic_order": "none"}, "notes_on_the_results": {"notes": ["Among the atoms of B, Vzz lies along 2 different directions.", "By Löwdin's projections, B's p orbital along the axis of Vzz holds 0.73 electrons, and the two across it 0.76 each on average. These counts move charge from anions to cations, so they compare only between sites with like neighbours, and to about 0.03 electron. In our tests an imbalance of under 0.2 electron followed the gradient poorly."]}, "run_times": {"this_property": ["r²SCAN single point with electric field gradients (14 atoms, 144 k-points): 10 s on 4 vCPUs (AMD EPYC).", "r²SCAN single point (14 atoms, 144 k-points): 16 s on 4 vCPUs (AMD EPYC).", "Together these used 1.7 vCPU-minutes."]}}